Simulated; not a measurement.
{"material": "amorphous La₀.₉Nb₀.₁O₁.₆ on GaN", "family": "amorphous insulators on GaN and silicon carbide", "design": {"channel": "GaN", "host": "La", "guest": "Nb", "share": 0.1, "nitrogen": 0}, "what": "band alignment of amorphous La₀.₉Nb₀.₁O₁.₆ on GaN(0001)", "method": "The line-up is the mean of 10 stacks in r²SCAN, and the insulator's edges are the median of 6 vibrating cells in dielectric-dependent PBE0. All were quenched with the learned potential PET-MAD. The channel's edges are HSE06's, with spin–orbit coupling. The code is our DFT code, but for the channel's lattice and spin–orbit shift and the permittivity, which are VASP's. The interfaces are abrupt, with no interlayer. A stack has a gap if r²SCAN gives it over 0.3 eV at its one k-point. The others are averaged in, and the barriers are unsound if they are the majority. The optical permittivity is from r²SCAN in VASP.", "check_against_measurements": {"summary": "Barriers for holes were compared with 18 photoemission values from three groups, mostly of simple oxides on GaN. A change of insulator within one group's values was 0.63 eV off, against 1.03 eV for predicting no change, but among the metal oxides alone it was hardly better than predicting no change. Barriers for electrons failed the same check (1.6 eV off, no better than no change), and oxynitrides, the interface's own dipole and the other properties are unchecked.", "properties": {"barrier for holes": {"bar": "missed, with an error in a change of 0.63 eV, where 0.5 was allowed and predicting no change gives 1.03", "least_change_taken_as_resolved": "0.65 eV"}}, "failed": {"barrier for electrons": "an error in a change of 1.63 eV, against a bar of 0.50 and 1.60 for predicting no change"}}, "known_limit": "Against 12 measured cases on GaN and SiC, ten of this method's conduction edges were within about 0.8 eV, as often high as low. MgO's was about 3 eV too low, and that of an oxide of Al and Ti 1.5 eV too high. So a change in the barrier for electrons between insulators was no better than predicting none.", "caveats": ["By our own rule, a cell is partly crystallised if its cations' strongest Bragg peak is over half a perfect crystal's. Glassy ones have 0.15 to 0.4 of it, and some lie between.", "The hybrid's gaps of these glasses can miss those of real films by about 2 eV either way. Silica's is 9.9 eV against a measured 8.9 (Afanas'ev and Stesmans, 2000), and MgO's barriers on GaN are 2.3 eV for holes and 0.1 for electrons, against a measured 1.2 and 2.8 (Supardan and colleagues, 2019)."], "against_photoemission": "This very pair wasn't compared. In the check's La₂O₃ on GaN, the barrier for holes is 0.97 eV below one group's measured value. This design may miss by another amount.", "percent_of_stacks_with_a_gap": 100.0, "channel_gap_ev": 3.154, "values": {"electron_barrier_ev": 1.679, "hole_barrier_ev": 0.263, "insulator_gap_ev": 5.096, "density_g_cm3": 5.877, "optical_permittivity": 4.121}, "standard_errors_of_sampling": {"electron_barrier_ev": 0.148, "hole_barrier_ev": 0.102, "insulator_gap_ev": 0.119, "density_g_cm3": 0.12, "optical_permittivity": 0.077}, "partly_crystallised_but_counted_with_the_rest": {"stacks": "2 of 10", "cells_of_the_glass": "3 of 6"}, "definitions": "The barrier for holes is the channel's valence edge less the insulator's, and that for electrons is the insulator's conduction edge less the channel's. By our own rule, the glass's valence edge passes over one filled level for every 20 anions, which in oxides usually puts it 0.2 to 0.7 eV under the highest, and with nitrogen can put it further. Its conduction edge passes over up to as many empty levels that are spread over fewer than ten atoms.", "run_times": ["r²SCAN and HSE06 on the channel's crystal in our DFT code (4 atoms): 11 s on 16 vCPUs (Intel Xeon).", "melt, quench and vibrations of the glass with PET-MAD, 6 runs (94 atoms): 1,575 to 2,378 s each on 4 vCPUs (AMD EPYC).", "r²SCAN relaxation of the glass in our DFT code, 6 runs (94 atoms): 323 to 930 s each on 16 vCPUs (Intel Xeon).", "levels of the glass in our DFT code, once with HSE06 and twice with dielectric-dependent PBE0, 6 runs (94 atoms): 277 to 584 s each on 16 vCPUs (AMD EPYC, Intel Xeon).", "melt and quench of the insulator on the channel with PET-MAD, 10 runs (276 atoms): 1,076 to 1,831 s each on 16 vCPUs (AMD EPYC).", "r²SCAN relaxation of the stack in our DFT code, 10 runs (366 atoms): 473 to 1,380 s each on 16 vCPUs (AMD EPYC, Intel Xeon)."]}